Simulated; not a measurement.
{"material": "amorphous SiO₂/largely crystalline HfO₂ with an oxide layer of 75% Gd and 25% Lu", "family": "dipole layers between amorphous silica and largely crystalline hafnia", "design": {"dopant": "Gd", "codopant": "Lu", "share": 25}, "added_cations_1e14_per_cm2": {"Gd": 5.44, "Lu": 1.81}, "method": "Learned potentials made this structure. NEP89 quenched the two films, and PET-MAD relaxed them, and then, with every mass set to 25 u, melted the middle of the stack at 5000 K, held it at 3200 K for 4.5 ps, cooled it to 1400 K in 9 ps and then to 100 K, and relaxed it. r²SCAN in VASP at 420 eV (PAW, Γ point, dipole correction) then relaxed it for up to 12 steps, towards 0.12 eV/Å. Atoms tagged 0 stayed where the potentials put them, and those tagged 2 moved as one body. A threshold shift is the vacuum step of a blank, which is the same stack with a layer of HfO₂, less this stack's. The learned potential is poor for open 4f shells, so it melted Y in place of Gd, and only the DFT relaxation tells the two apart. There Gd is trivalent, with its 4f electrons held in the core, so their levels are left out of the gap. Our DFT code has no PAW file of Eu, Gd or Yb with 4f in the core, so VASP calculated these cells. The undoped ones are our DFT code's.", "check_against_measurements": "This method missed its check: for six elements, differences between mean shifts were 0.32 V off, where 0.25 was allowed and predicting no change gives 0.44. That supports a large change's direction, and not its size. The other quantities are unchecked. Measured with Gd alone, in other stacks: about −0.35 V from a cap of unknown dose, though +0.11 V without the gate's silicon overlayer (Caraveo-Frescas et al., Applied Physics Letters, 2012). No measured shift was compared for Lu.", "limits": "There is no silicon channel, gate metal or fixed charge, and the layer was put at the interface by hand. The potentials have no explicit long-range electrostatics. PET-MAD's energies favour large dipoles more than r²SCAN's do, so it probably exaggerates differences between layers. The slab's free faces can set its gap. The melt's height is fixed by an assumed volume for each oxide, which the added thickness mostly repeats.", "note": "This is one small glass. Its step scatters from glass to glass by 0.6 to 1.2 V, depending on the layer, so only the mean of many is a prediction. A state's shares are of its weight inside VASP's PAW spheres, and another division would give other shares.", "zero_of_the_shifts": "The blank only adds HfO₂ to HfO₂, which should shift nothing, yet its vacuum step lies 0.26 ± 0.05 V from that of the stack with no layer, for an unknown cause. So the zero of these shifts is unsure by about that much, and those from the blank were mostly more negative than the measured ones.", "threshold_shift_of_all_cells_V": {"mean": -0.464, "standard_error": 0.085, "cells": 128, "mean_from_the_stack_with_no_layer": -0.2}, "r2SCAN": {"vacuum_step_hafnia_less_silica_eV": -2.07, "slab_gap_eV": 3.664, "highest_filled_state_shares": {"O": 0.92, "Si": 0.0, "Hf": 0.0, "Gd": 0.07, "Lu": 0.0}, "lowest_empty_state_shares": {"O": 0.15, "Si": 0.0, "Hf": 0.84, "Gd": 0.01, "Lu": 0.0}, "threshold_shift_V": 0.39, "largest_force_left_eV_per_angstrom": 0.758, "dopants": {"Gd": {"effective_coordination_number": 5.12, "oxygen_bond_angstrom": 2.264, "share_of_its_oxygens_on_Si": 0.63, "share_of_its_oxygens_on_Hf": 0.41}, "Lu": {"effective_coordination_number": 5.32, "oxygen_bond_angstrom": 2.166, "share_of_its_oxygens_on_Si": 0.45, "share_of_its_oxygens_on_Hf": 0.55}}, "Si_O_Si_bridges": 38, "oxygens_on_one_Si": 20, "O_O_bonds": 0}, "structure_from_the_learned_potentials": {"cell_angstrom": [10.5, 10.5, 29.0], "elements": "O O Si O O Si O Si Si O O O Si O O O O O O O O O O Si O O O O O Si Si O Si Si O O O O Si O O O O Si Si O Si Si Si O O Si Si O Si O O O Si O O O Si O Si O O Si O O O Si O O Hf O O O Hf O Hf O O O O O O Hf O O Hf O O O O O Hf O Hf O Hf O Hf O Hf Hf O Hf Hf Hf O Hf O O Hf O O Hf O Hf O Hf O O O O O O O O Hf Hf O Hf O O O O Hf O Hf O O O Gd Gd O O Gd Gd O O O O O Gd O O O Gd Lu O Lu O", "tags": "10111001000001111011110001100110010111100010001010000010110100100001101012122121121112211211112112221122221222212121212211221221111211122221121211111111111111111111", "positions_angstrom": [[6.86, 7.582, 11.268], [4.267, 9.809, 8.633], [2.123, 2.51, 10.257], [9.298, 1.484, 13.071], [0.969, 1.787, 11.145], [1.011, 0.326, 6.586], [6.202, 9.382, 6.713], [8.878, 0.692, 14.519], [4.406, 6.244, 7.055], [1.91, 1.123, 5.485], [3.037, 5.492, 7.446], [6.726, 3.792, 5.025], [10.164, 8.204, 6.473], [1.166, 6.839, 9.897], [9.36, 9.755, 14.0], [3.173, 3.307, 11.21], [8.776, 3.432, 11.29], [7.624, 4.59, 7.443], [2.078, 9.32, 10.322], [7.322, 1.022, 14.907], [0.526, 5.84, 14.921], [2.995, 1.255, 9.675], [8.337, 10.475, 7.703], [10.288, 6.881, 9.015], [7.386, 8.302, 8.752], [1.749, 3.666, 9.129], [8.747, 9.506, 10.761], [5.408, 3.419, 7.307], [9.9, 5.67, 8.009], [3.052, 8.962, 15.046], [6.621, 6.626, 12.603], [10.489, 1.35, 7.292], [3.357, 1.663, 6.011], [1.695, 7.851, 11.066], [8.288, 2.269, 6.372], [0.254, 3.74, 13.026], [2.98, 7.199, 11.773], [5.161, 7.089, 13.218], [7.996, 8.16, 10.275], [9.252, 4.658, 5.521], [2.946, 2.609, 7.292], [0.332, 9.541, 5.86], [4.585, 9.249, 14.743], [2.288, 4.052, 7.621], [7.985, 3.82, 6.053], [8.599, 2.178, 9.007], [7.726, 2.675, 10.291], [4.647, 9.438, 7.092], [2.796, 10.258, 9.159], [0.233, 6.815, 5.838], [1.908, 10.267, 7.81], [6.268, 4.406, 8.296], [8.918, 1.454, 7.61], [4.84, 5.424, 5.689], [3.614, 6.656, 13.186], [10.433, 8.205, 8.087], [2.757, 7.434, 14.41], [6.591, 3.806, 9.738], [7.622, 9.087, 7.367], [9.112, 6.97, 10.108], [4.16, 0.255, 6.239], [5.475, 5.844, 8.263], [9.272, 3.124, 12.781], [4.175, 7.852, 6.845], [10.364, 5.351, 6.477], [8.543, 8.26, 6.314], [1.026, 4.237, 6.62], [4.637, 7.895, 19.08], [2.935, 4.374, 20.146], [4.233, 2.712, 5.095], [6.752, 1.814, 11.203], [5.255, 3.833, 5.71], [7.874, 6.914, 13.598], [6.731, 0.841, 23.914], [6.952, 2.609, 19.733], [6.734, 4.34, 23.924], [1.48, 0.838, 23.915], [8.652, 2.596, 18.45], [2.775, 9.581, 23.546], [6.455, 1.33, 17.978], [7.004, 6.161, 19.844], [9.501, 2.588, 22.155], [5.608, 0.908, 20.297], [0.426, 4.294, 20.157], [4.364, 2.286, 13.513], [9.172, 7.84, 23.967], [6.779, 6.087, 21.963], [4.416, 4.519, 18.608], [5.588, 4.365, 20.302], [6.776, 9.59, 21.957], [10.454, 4.008, 15.088], [0.455, 0.796, 20.368], [3.671, 2.65, 18.539], [8.027, 7.956, 20.003], [6.78, 2.597, 21.961], [8.35, 6.212, 18.309], [9.498, 4.547, 18.643], [1.528, 6.084, 21.963], [2.778, 2.584, 23.549], [6.732, 7.842, 23.916], [7.028, 9.756, 19.813], [2.929, 0.535, 19.601], [8.027, 9.587, 23.541], [4.248, 9.583, 22.155], [0.114, 0.838, 22.441], [8.028, 2.586, 23.545], [5.565, 7.89, 20.422], [8.028, 6.087, 23.548], [2.776, 6.082, 23.55], [0.113, 7.837, 22.442], [3.921, 7.834, 23.973], [4.56, 0.809, 18.282], [3.926, 4.333, 23.975], [0.82, 2.149, 18.211], [5.362, 7.835, 22.445], [0.425, 7.82, 20.203], [4.25, 6.085, 22.162], [9.678, 0.843, 18.772], [1.479, 7.834, 23.918], [0.117, 4.338, 22.445], [1.577, 2.851, 15.245], [1.67, 9.516, 19.884], [9.172, 0.835, 23.966], [9.499, 9.588, 22.15], [9.69, 1.303, 15.824], [3.92, 0.829, 23.968], [1.53, 2.594, 21.962], [0.388, 6.137, 18.279], [8.089, 4.41, 20.098], [3.838, 0.918, 16.464], [1.756, 5.961, 19.762], [5.367, 4.337, 22.449], [2.845, 5.654, 17.932], [1.991, 2.5, 19.801], [9.292, 4.194, 16.681], [4.252, 2.587, 22.162], [1.526, 9.585, 21.959], [9.176, 4.336, 23.969], [5.362, 0.835, 22.443], [8.198, 0.884, 20.212], [9.553, 7.941, 18.359], [1.483, 4.337, 23.923], [5.305, 6.515, 18.491], [9.5, 6.087, 22.159], [9.747, 7.611, 14.151], [5.128, 0.712, 14.674], [6.421, 5.07, 12.262], [8.57, 3.6, 14.196], [1.552, 0.892, 16.221], [7.618, 2.756, 16.444], [2.076, 10.16, 14.5], [5.21, 9.288, 18.455], [8.456, 9.729, 18.271], [0.518, 9.756, 18.282], [3.37, 5.088, 13.391], [10.359, 10.359, 11.794], [2.59, 8.704, 16.594], [3.05, 7.886, 19.503], [6.208, 3.854, 17.859], [5.299, 3.372, 11.836], [2.453, 3.258, 13.243], [10.086, 7.867, 16.443], [1.603, 6.82, 16.486], [0.575, 8.26, 12.181]]}, "structure_after_r2SCAN": {"cell_angstrom": [10.5, 10.5, 29.0], "elements": "O O Si O O Si O Si Si O O O Si O O O O O O O O O O Si O O O O O Si Si O Si Si O O O O Si O O O O Si Si O Si Si Si O O Si Si O Si O O O Si O O O Si O Si O O Si O O O Si O O Hf O O O Hf O Hf O O O O O O Hf O O Hf O O O O O Hf O Hf O Hf O Hf O Hf Hf O Hf Hf Hf O Hf O O Hf O O Hf O Hf O Hf O O O O O O O O Hf Hf O Hf O O O O Hf O Hf O O O Gd Gd O O Gd Gd O O O O O Gd O O O Gd Lu O Lu O", "tags": "10111001000001111011110001100110010111100010001010000010110100100001101012122121121112211211112112221122221222212121212211221221111211122221121211111111111111111111", "positions_angstrom": [[7.006, 7.88, 11.372], [4.267, 9.809, 8.633], [2.252, 2.612, 10.233], [9.658, 1.887, 13.093], [1.131, 2.003, 11.229], [1.011, 0.326, 6.586], [6.202, 9.382, 6.713], [9.097, 1.154, 14.515], [4.406, 6.244, 7.055], [1.91, 1.123, 5.485], [3.037, 5.492, 7.446], [6.726, 3.792, 5.025], [10.164, 8.204, 6.473], [1.17, 6.875, 9.889], [9.435, 10.179, 13.968], [3.362, 3.432, 11.094], [8.99, 3.63, 11.146], [7.624, 4.59, 7.443], [2.039, 9.432, 10.298], [7.573, 1.6, 14.819], [0.734, 6.354, 14.773], [3.034, 1.307, 9.648], [8.337, 10.475, 7.703], [10.288, 6.881, 9.015], [7.386, 8.302, 8.752], [1.755, 3.714, 9.123], [8.986, 9.588, 10.687], [5.408, 3.419, 7.307], [9.9, 5.67, 8.009], [3.06, 9.473, 14.431], [6.728, 6.886, 12.653], [10.489, 1.35, 7.292], [3.357, 1.663, 6.011], [1.708, 7.938, 10.999], [8.288, 2.269, 6.372], [0.515, 4.191, 12.825], [3.097, 7.37, 11.586], [5.223, 7.265, 13.19], [8.103, 8.294, 10.252], [9.252, 4.658, 5.521], [2.946, 2.609, 7.292], [0.332, 9.541, 5.86], [4.569, 9.786, 14.056], [2.288, 4.052, 7.621], [7.985, 3.82, 6.053], [8.599, 2.178, 9.007], [7.87, 2.777, 10.31], [4.647, 9.438, 7.092], [2.812, 10.313, 9.138], [0.233, 6.815, 5.838], [1.908, 10.267, 7.81], [6.268, 4.406, 8.296], [8.918, 1.454, 7.61], [4.84, 5.424, 5.689], [3.673, 6.887, 13.03], [10.433, 8.205, 8.087], [2.837, 7.845, 14.12], [6.673, 3.831, 9.726], [7.622, 9.087, 7.367], [9.111, 6.993, 10.106], [4.16, 0.255, 6.239], [5.475, 5.844, 8.263], [9.567, 3.481, 12.634], [4.175, 7.852, 6.845], [10.364, 5.351, 6.477], [8.543, 8.26, 6.314], [1.026, 4.237, 6.62], [4.878, 8.7, 18.771], [3.191, 5.177, 19.842], [4.233, 2.712, 5.095], [6.982, 2.005, 11.377], [5.255, 3.833, 5.71], [7.864, 7.154, 13.78], [6.991, 1.649, 23.58], [7.187, 3.389, 19.403], [6.994, 5.148, 23.589], [1.74, 1.647, 23.58], [8.808, 3.368, 18.102], [3.036, 10.389, 23.211], [6.613, 2.166, 17.628], [7.244, 6.898, 19.512], [9.762, 3.397, 21.82], [5.855, 1.698, 19.98], [0.686, 5.107, 19.89], [4.57, 2.642, 13.48], [9.433, 8.649, 23.632], [7.04, 6.895, 21.628], [4.635, 5.327, 18.305], [5.832, 5.17, 19.987], [7.036, 10.398, 21.622], [10.757, 4.507, 14.88], [0.648, 1.569, 20.018], [3.854, 3.468, 18.166], [8.258, 8.699, 19.694], [7.04, 3.405, 21.626], [8.609, 6.938, 18.013], [9.766, 5.249, 18.342], [1.788, 6.893, 21.628], [3.038, 3.392, 23.214], [6.992, 8.65, 23.581], [7.272, 10.513, 19.492], [3.14, 1.375, 19.335], [8.288, 10.395, 23.206], [4.508, 10.391, 21.82], [0.374, 1.646, 22.106], [8.289, 3.395, 23.21], [5.814, 8.698, 20.103], [8.288, 6.896, 23.213], [3.037, 6.89, 23.215], [0.373, 8.646, 22.107], [4.182, 8.643, 23.638], [4.758, 1.639, 18.043], [4.186, 5.141, 23.64], [0.93, 3.102, 17.979], [5.622, 8.643, 22.11], [0.669, 8.645, 19.881], [4.511, 6.893, 21.827], [9.876, 1.64, 18.35], [1.74, 8.642, 23.583], [0.377, 5.146, 22.11], [1.736, 3.206, 15.062], [1.885, 10.358, 19.574], [9.433, 1.643, 23.631], [9.76, 10.397, 21.814], [9.889, 1.694, 15.871], [4.181, 1.638, 23.633], [1.791, 3.402, 21.627], [0.619, 6.875, 18.025], [8.344, 5.164, 19.783], [3.983, 1.363, 16.273], [2.008, 6.772, 19.465], [5.627, 5.145, 22.114], [3.076, 6.468, 17.64], [2.19, 3.329, 19.474], [9.534, 4.901, 16.385], [4.513, 3.395, 21.826], [1.786, 10.394, 21.624], [9.436, 5.144, 23.634], [5.622, 1.643, 22.108], [8.42, 1.667, 19.827], [9.774, 8.656, 18.119], [1.744, 5.145, 23.588], [5.536, 7.309, 18.198], [9.761, 6.896, 21.824], [9.784, 8.012, 14.046], [5.42, 1.094, 14.596], [6.63, 5.333, 12.261], [8.867, 4.063, 14.012], [1.716, 1.106, 15.928], [7.709, 3.63, 16.066], [2.002, 10.617, 13.889], [5.452, 10.096, 18.154], [8.702, 10.448, 17.989], [0.807, 10.573, 17.924], [3.374, 5.343, 13.31], [10.574, 10.572, 11.827], [2.651, 9.424, 16.033], [3.282, 8.728, 19.169], [6.42, 4.693, 17.584], [5.48, 3.646, 11.769], [2.618, 3.437, 13.108], [10.315, 8.526, 16.223], [1.78, 7.483, 16.191], [0.637, 8.357, 12.154]]}, "run_times": ["melt and quench of 2 cells with the learned potential PET-MAD, 64 runs (164 atoms): 1,991 to 5,593 s each on 4 vCPUs (AMD EPYC, Intel Xeon).", "r²SCAN relaxation in VASP, 128 runs (164 atoms): 2,190 to 6,919 s each on 16 vCPUs (AMD EPYC, Intel Xeon).", "a step, with no result as it stopped with an error, 8 runs: 3,705 to 4,633 s each on 16 vCPUs (AMD EPYC, Intel Xeon)."]}